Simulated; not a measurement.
{"formula": "K3PH6", "space_group": "Cmc2_1", "property": "refractive index and optical absorption", "method": {"name": "r²SCAN by independent particles, moved to HSE06's gap, without excitons, local fields, phonons or spin–orbit coupling", "program": "dft", "known_error": "In our tests on 54 crystals with direct gaps over 1.2 eV, it missed the refractive index measured below the gap by 3% on average, while Abbe numbers were about a quarter too high, and absorption near the edge was often only half the measured."}, "notes": ["The onsets share the error of HSE06's gap. In our tests on 150 semiconductors to which it gave 1 to 4 eV, HSE06 missed the measured gap by 0.3 eV on average, and was up to about 1 eV too narrow in ionic ones.", "Coordinates of k are in the reciprocal axes of the conventional cell.", "The remaining notes are on the crystal's structure and ground state.", "The gap in r²SCAN is typically 20 to 30% too narrow, by our tests."], "values": {"refractive_index_at_long_wavelengths": 1.66, "electronic_permittivity": 2.76, "refractive_index_at_589_nm": 1.71, "refractive_index_at_589_nm_by_polarisation": {"along a": 1.7, "along b": 1.77, "along c": 1.68}, "birefringence_at_long_wavelengths": 0.074, "birefringence_at_589_nm": 0.092, "abbe_number": 18, "onset_of_direct_absorption_at_1_per_μm_eV": 4.03, "onset_above_band_gap_eV": 0.32, "onset_of_direct_absorption_at_10_per_μm_eV": 4.48, "direct_absorption_at_589_nm_per_μm": 0, "efficiency_of_an_ideal_solar_cell_0.5_μm_thick_by_direct_absorption_percent": 0.0}, "structure": {"cell": {"a": 11.638, "b": 8.989, "c": 7.14}, "sites": [["K", "4a", 0, 0.0013, 0], ["K", "8b", 0.1972, 0.3756, 0.4061], ["P", "4a", 0, 0.3269, 0.7498], ["H", "4a", 0, 0.2758, 0.2293], ["H", "4a", 0, 0.3591, 0.2166], ["H", "8b", 0.0886, 0.3145, 0.8866], ["H", "8b", 0.1766, 0.0928, 0.2398]], "relaxed_in": "r²SCAN", "starting_structure": "a calculated one from the Alexandria database"}, "ground_state": {"method": "r²SCAN", "program": "dft", "energy_above_hull_meV_per_atom": 38, "magnetic_order": "none"}, "notes_on_the_results": {"notes": ["Every transition is moved up by 0.65 eV, which makes the least direct gap 3.96 eV, as in HSE06. The band gap in HSE06 is 3.71 eV, and without phonons nothing is absorbed between the two.", "The transition across r²SCAN's least direct gap, at the zone-boundary point k = (1, 0, 0), is weak: its Kane energy 2|p|²/m is 0.01 eV, as a mean over polarisations (0.03 along a, 0.00 along b and 0.00 along c). The first transition at that point whose mean Kane energy is 1 eV or more lies 1.39 eV higher.", "The polarisations' onsets lie close together: their spread, from where one reaches 1 per μm to where all do, is 0.04 eV.", "Up to 11 eV, the mean ε₂, smoothed by 0.1 eV, has 5 peaks, of which the lowest in energy and the most prominent are 2.3 at 4.8 eV, 3.5 at 5.7 eV, 3.2 at 6.9 eV and 2.6 at 9.0 eV."]}, "run_times": {"this_property": ["HSE06 single point with band energies (20 atoms, 3×3×3 k-mesh, bands at 6 k-points): 27 s on 16 vCPUs (Intel Xeon).", "r²SCAN single point with independent-particle optics (20 atoms, 48 k-points, 12-point k-mesh for the optics, 112 bands, k·p interpolation between the k-points): 40 s on 4 vCPUs (Intel Xeon).", "r²SCAN single point with independent-particle optics (20 atoms, 48 k-points, 1 k-point for the optics, 36 empty bands): 23 s on 4 vCPUs (Intel Xeon).", "Together these used 11 vCPU-minutes."]}}